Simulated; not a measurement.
{"formula": "Ba2MgF6", "space_group": "I4/mmm", "property": "Seebeck coefficient against doping and temperature", "of": {"carriers": "holes"}, "method": {"name": "Boltzmann equation at a constant relaxation time, on r²SCAN's bands with spin–orbit coupling", "program": "The DFT code and BoltzTraP2 26.3.1", "known_error": "In our only tests with gaps over 1 eV in r²SCAN, on three oxides and TiCoSb, whose gaps reach 2.2 eV, it fell short of all 14 measured coefficients, typically by a third. Our checks add no k-points between the lines that a note describes, so a value can occasionally be off by several times what they show, above all where many bands cross near an edge, as in a supercell."}, "notes": ["Each mass is that of one parabolic band with as many holes and the same conductivity or Seebeck coefficient.", "While one sign of carrier conducts, the coefficient depends on how the relaxation time changes with energy, and not on its length. The second set of values has scattering in proportion to the density of states, which in doped crystals missed measurements by more, nearly always falling short, and sometimes had the wrong sign.", "Doping only moves the Fermi level in the static crystal's bands, which is crude at 10²¹ per cm³. Phonon drag and polarons are left out, and whether the crystal can be so doped or so heated isn't calculated.", "The remaining notes are on the crystal's structure and ground state.", "The gap of a halide in r²SCAN is typically 25 to 35% too narrow, by our tests."], "caution": "Some of these results are doubtful; see the notes after them.", "structure": {"cell": {"a": 4.034, "c": 16.385}, "sites": [["Ba", "4e", 0, 0, 0.3495], ["Mg", "2a", 0, 0, 0], ["F", "4c", 0, 0.5, 0], ["F", "4d", 0, 0.5, 0.25], ["F", "4e", 0, 0, 0.1174]], "relaxed_in": "r²SCAN", "starting_structure": "a calculated one, made by putting other elements into a structure from the Materials Project or the Crystallography Open Database and relaxing it with the learned potential PET-OMat"}, "values": {"net_doping_per_cm3": [1e+18, 1e+19, 1e+20, 1e+21], "seebeck_coefficient_microvolt_per_K": {"300 K": [816, 617, 420, 226], "600 K": [867, 669, 470, 271], "900 K": [886, 688, 489, 289]}, "seebeck_coefficient_with_scattering_by_density_of_states_microvolt_per_K": {"300 K": [748, 550, 357, 195], "600 K": [855, 656, 459, 265], "900 K": [882, 683, 485, 286]}, "seebeck_coefficient_by_axis_microvolt_per_K": {"a": {"300 K": [816, 618, 420, 226], "600 K": [866, 668, 470, 270], "900 K": [885, 686, 488, 288]}, "c": {"300 K": [759, 561, 368, 211], "600 K": [908, 709, 512, 320], "900 K": [970, 771, 573, 376]}}, "conductivity_over_relaxation_time_1e18_per_ohm_m_s": {"300 K": [0.005, 0.05, 0.5, 4.9], "600 K": [0.0047, 0.047, 0.47, 4.7], "900 K": [0.0043, 0.043, 0.43, 4.2]}, "conductivity_over_relaxation_time_by_axis_1e18_per_ohm_m_s": {"a": {"300 K": [0.0074, 0.074, 0.73, 7.3], "600 K": [0.007, 0.07, 0.7, 7.0], "900 K": [0.0063, 0.063, 0.63, 6.3]}, "c": {"300 K": [0.0002, 0.002, 0.019, 0.16], "600 K": [0.00019, 0.0019, 0.019, 0.19], "900 K": [0.00023, 0.0023, 0.023, 0.23]}}, "fermi_level_below_the_valence_band_top_eV": {"300 K": [-0.17, -0.11, -0.05, 0.02], "600 K": [-0.4, -0.28, -0.16, -0.04], "900 K": [-0.64, -0.47, -0.29, -0.1]}, "conductivity_mass_in_electron_masses": {"300 K": [5.7, 5.7, 5.7, 5.7], "600 K": [5.9, 5.9, 5.9, 6.0], "900 K": [6.5, 6.5, 6.6, 6.6]}, "seebeck_mass_in_electron_masses": {"300 K": [12, 12, 12, 12], "600 K": [9.0, 9.0, 9.0, 8.7], "900 K": [7.0, 7.0, 6.9, 6.7]}, "highest_power_factor_over_relaxation_time_1e10_W_per_m_K2_s": {"300 K": 25, "600 K": 35, "900 K": 36}, "doping_at_that_power_factor_per_cm3": {"300 K": 1e+21, "600 K": 1e+21, "900 K": 1e+21}, "seebeck_coefficient_at_that_power_factor_microvolt_per_K": {"300 K": 226, "600 K": 271, "900 K": 289}, "gap_of_these_bands_eV": 7.6}, "ground_state": {"method": "r²SCAN", "program": "dft", "energy_above_hull_meV_per_atom": 7, "magnetic_order": "none"}, "notes_on_the_results": {"notes": ["The holes are so heavy that they may hop rather than move in bands, which the calculation assumes.", "The bands have a gap of 7.60 eV, against a gap of 7.63 eV without spin–orbit coupling.", "Within 0.3 eV of their top, the valence bands have maxima at Γ (one valley), at Γ (one valley, 0.07 eV lower) and at the zone-boundary point k = (0.5, 0.5, 0.5) (one valley, 0.15 eV lower). Here k is in the reciprocal axes of the conventional cell. Valleys with a barrier of under 15 meV between them count as one. Where two bands cross, the interpolation can make the crossing look like a valley.", "The sums count the calculated bands' states within 1.2 eV of the band edges, with BoltzTraP2's limit on the Fermi function's argument (fd._FD_XMAX) set to 60. For the second set, our script finds the mean squared velocity at each energy in bins of 0.005 meV, on up to eight randomly shifted k-meshes.", "BoltzTraP2 interpolated the bands from 386 k-points that symmetry leaves distinct, and misses further points near the edges by about 1 meV. The crystal's lattice planes lie up to 8.2 Å apart, so each k-point near a band edge was put on a line of 16 across the zone, at right angles to those planes. As a check, the sums were repeated with lines of half as many, and with a Fourier series that is smoother from one line to the next, each time with other random shifts. That changes the given tables of Seebeck coefficients and conductivities by 1% or less, with a coefficient's size taken as at least 86 μV/K and at most 500.", "The values without an axis are for grains of all orientations side by side. It can conduct under 5% as well along c as it does at best, so the coefficient there is of little use.", "The highest power factor is sought among the dopings of 10¹⁷ to 10²¹ per cm³ that give the coefficient the carriers' own sign, and leave the Fermi level within 0.5 eV of the gap. At 300, 600 and 900 K it is still rising at one of those limits."]}, "run_times": {"this_property": ["r²SCAN+SOC single point with band energies, 2 runs (9 atoms, 64 k-points): 9 s (bands at 48 k-points) and 15 s (bands at 127 k-points) on 16 vCPUs (AMD EPYC).", "r²SCAN+SOC single point with band energies (9 atoms, 64 k-points, bands at 7 k-points): 12 s on 4 vCPUs (AMD EPYC).", "r²SCAN+SOC single point with band energies (9 atoms, 64 k-points, bands at 238 k-points): 2.6 min on 4 vCPUs (Intel Xeon).", "BoltzTraP2, band interpolation and Boltzmann transport, 3 runs (9 atoms, 15 bands): from 44 s to 53 s (both of those: 386 irreducible k-points) on 4 vCPUs (AMD EPYC), summing to 2.5 min.", "BoltzTraP2, band interpolation and search for valleys (9 atoms, 15 bands, 154 irreducible k-points): 3 s on 4 vCPUs (Intel Xeon).", "Together these used 28 vCPU-minutes."]}}